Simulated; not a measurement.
{"formula": "Sm", "space_group": "R-3m", "property": "relaxed structure and ground state", "method": {"name": "LDA", "program": "our DFT code", "in_general": "The crystal is relaxed with density functional theory in our DFT code, a plane-wave PAW code, using LDA, the local density approximation, with spin. DFT starts from a learned potential's guess (PET-MAD or PET-OMat) where that lies near the starting structure, and from the starting structure too where the guess goes far. A few collinear magnetic orders are tried wherever a moment survives, and the relaxation keeps the starting symmetry unless such an order lowers it. All this is at 0 K, for perfectly ordered crystals, without zero-point energy, spin–orbit coupling, a Hubbard U or long-range dispersion forces.", "caveats": ["Holding 4f in the core can leave false steps in formation energy against La and Lu, which keep it in the valence. We haven't measured them in LDA. A frozen 4f shell overstates the lanthanides' contraction. In our r²SCAN tests against measured cells, insulators' volumes were typically 2% too large with Pr or Nd and 1 to 2% too small with Dy to Tm, against 0.5% too large with Y, La or Lu.", "Our PAW files hold the 4f electrons of Sm in the core, as those of a trivalent ion, so its 4f moments and levels are left out unless a method treats that shell by name."]}, "notes": ["Sm is calculated as trivalent, with its 4f electrons held in the core, so their moment and levels are left out. Its PAW file is pslibrary's, regenerated by Quantum ESPRESSO 7.5's atomic code with an added f projector that was set by agreement with VASP.", "Holding 4f in the core can leave false steps in formation energy against La and Lu, which keep it in the valence. We haven't measured them in LDA. A frozen 4f shell overstates the lanthanides' contraction. In our r²SCAN tests against measured cells, insulators' volumes were typically 2% too large with Pr or Nd and 1 to 2% too small with Dy to Tm, against 0.5% too large with Y, La or Lu."], "values": {"volume_Å3_per_atom": 30.29, "density_g_per_cm3": 8.24, "formation_energy_eV_per_atom": 0.0, "band_gap_eV": 0.0, "magnetic_order_without_4f_moments": "none"}, "structure": {"cell": {"a": 3.521, "c": 25.386}, "sites": [["Sm", "3a", 0, 0, 0], ["Sm", "6c", 0, 0, 0.2227]], "relaxed_in": "LDA", "starting_structure": "a measured one from the Crystallography Open Database", "before_relaxation": {"space_group": "R-3m", "cell": {"a": 3.621, "c": 26.249}, "sites": [["Sm", "3a", 0, 0, 0], ["Sm", "6c", 0, 0, 0.2222]]}}, "measured": ["Measured at an unlisted temperature: a = 3.621 Å and c = 26.249 Å (Daane et al., Acta Crystallographica, 1954; COD 9014498). The relaxed volume is 8.6% smaller. In the measured cell, the relaxed fractional coordinates put every atom within 0.02 Å of its measured place."], "notes_on_the_results": {"notes": ["Relaxed Sm: space group R-3m, 3 atoms in the primitive cell, 30.29 Å³ per atom, 8.24 g/cm³", "Neighbours: Sm1 has 12 Sm (6 at 3.47 and 6 at 3.52 Å) [cuboctahedron]. Sm2 has 12 Sm (3 at 3.47, 3 at 3.50 and 6 at 3.52 Å) [anticuboctahedron].", "Formation energy: 0.000 eV per atom, from rhombohedral Sm (space group R-3m).", "Magnetism: no moments. No lower state came from starting with parallel or opposed spins. Sm's 4f moment is left out, since its 4f electrons are held in the core.", "Band gap (LDA): none, so it is a metal. The density of states at the Fermi level, averaged over about 0.1 eV, is 1.15 per eV per atom."]}, "run_times": {"this_calculation": ["Our DFT code, LDA single point, 6 runs: from 2 s (3 atoms, 100 k-points, spin-polarised) to 18 s (3 atoms, 432 k-points, spin-polarised, light settings) on 4 vCPUs, summing to 48 s.", "Our DFT code, LDA relaxation (3 atoms, 512 k-points, 4 steps): 24 s on 4 vCPUs (Intel Xeon).", "Our DFT code, LDA relaxation (3 atoms, 2,700 k-points, 4 steps): 12 s on 16 vCPUs (AMD EPYC).", "Our DFT code, LDA single point with band energies (3 atoms, 578 k-points, bands at 267 k-points): 5 s on 4 vCPUs (AMD EPYC).", "Together these used 8.3 vCPU-minutes."]}}